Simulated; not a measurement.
{"formula": "Yb(NH2)2", "space_group": "I4_1/amd", "property": "band gap", "method": {"name": "HSE06, without phonons or spin–orbit coupling", "program": "dft", "known_error": "In our tests on two compounds of divalent ytterbium, HSE06's gap without spin–orbit coupling was 0.3 and 0.85 eV narrower than the measured one."}, "notes": ["HSE06 with spin–orbit coupling isn't set up here for magnets.", "Spin–orbit coupling, which is left out, may change this gap.", "Coordinates of k are in the reciprocal axes of the conventional cell.", "The remaining notes are on the crystal's structure and ground state.", "r²SCAN binds trivalent Yb too weakly, by about 0.6 eV for each Yb atom beyond its usual error, and divalent YbCl₂ by 0.4, in our tests against measurement."], "caution": "Some of these results are doubtful; see the notes after them.", "values": {"band_gap_eV": 0.58, "gap_type": "direct", "valence_top_at": "Γ", "conduction_bottom_at": "Γ", "least_direct_gap_eV": 0.58, "band_gap_with_spin_orbit_eV": null}, "structure": {"origin_choice": 2, "cell": {"a": 5.083, "c": 10.605}, "sites": [["Yb", "4a", 0, 0.75, 0.125], ["N", "8e", 0, 0.25, 0.1059], ["H", "16h", 0, 0.0908, 0.5845]], "relaxed_in": "r²SCAN", "starting_structure": "a measured one from the Crystallography Open Database"}, "ground_state": {"method": "r²SCAN", "program": "dft", "energy_above_hull_meV_per_atom": 15, "band_gap_eV": 0.0, "band_gap_with_spin_orbit_eV": 0.0, "magnetic_order": "ferromagnetic", "kind_of_order_is_decided_in_this_method": false}, "notes_on_the_results": {"notes": ["HSE06 loses the moments that r²SCAN has, so its result is for a state without any.", "The valence bands are as high at the zone-boundary point k = (0, 0, 1), to within 0.01 eV.", "The structure was relaxed as a metal's, since r²SCAN leaves it no gap.", "The remaining notes are on the crystal's structure and ground state.", "The magnetic order is undecided, since no order with opposed spins was tried. DFT often gives a metal weak moments that the real one lacks, so this one's may not be real.", "r²SCAN puts ytterbium's filled 4f states too high, which often closes a gap, and then makes its magnetic order unreliable. In that functional the crystal's electrons nearly fill whole bands, so the real one may well be a semiconductor.", "Spin–orbit coupling takes the ground state's density of states at the Fermi level from 0.40 to 0.63 per eV per atom. So large a change may come from a sharp peak, and is then unreliable.", "Its moment on Yb probably comes from its 4f states lying too high, since divalent Yb has none."]}, "run_times": {"this_property": ["HSE06 single point with band energies, 2 runs (14 atoms, 147 k-points, spin-polarised): 51 min (bands at 3 k-points) and 66 min (bands at 10 k-points) on 16 vCPUs (AMD EPYC)."]}}